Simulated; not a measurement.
{"formula": "(NH3)2·H2O", "space_group": "P2_1/c", "property": "relaxed structure and formation energy", "method": {"name": "r²SCAN+rVV10", "program": "dft", "known_error": "On molecular and organic crystals with hydrogen in our tests, none with a Hubbard U, it put 14 formation energies 0.1 eV per atom below their measured enthalpies, and made volumes 5% too small, on average. Its competing phases and elements may have used any of our builds. Put on one zero, their energies agreed within 0.13 meV per atom in nine of ten, but about one magnetic run in fifty ended in another state."}, "notes": ["The hull is built from a list of measured and predicted phases of these elements, in the same method. Most of those were relaxed by a learned potential and then loosely by DFT, which in a few left the potential's cell as it was.", "The formation energy leaves out zero-point energy, which matters with so much hydrogen, and in our tests those of compounds rich in N–H bonds lay 0.06 to 0.19 eV per atom below their measured enthalpies.", "The cohesive energy is relative to free atoms, and not to free molecules.", "A label such as N1 counts that element's sites, in the structure's order.", "The formation energy is relative to N₂ molecules, H₂ molecules and O₂ molecules.", "In a crystal of molecules, the gap in r²SCAN+rVV10 was typically 35 to 45% narrower than by G₀W₀ in our tests."], "caution": "Some of these results are doubtful; see the notes after them.", "values": {"formation_energy_eV_per_atom": -0.563, "energy_above_hull_meV_per_atom": 0, "cohesive_energy_eV_per_atom": 3.39, "band_gap_eV": 5.1, "gap_is_direct": true, "least_direct_gap_eV": 5.1, "density_g_per_cm3": 1.05, "volume_Å3_per_atom": 7.5, "magnetic_order": "none", "dimensions_of_bonding": 0, "is_polar": false, "nearest_neighbours_Å": {"H–O": 1.0, "N–H": 1.02}, "neighbours": {"N1 and N2": "3 H at 1.02 Å", "H1, H3 and H6": "1 N at 1.02 Å, facing 1 O at 2.00 to 2.13 Å (N–H···O 172 to 175°)", "H2": "1 N at 1.02 Å, facing 1 N at 2.44 Å (N–H···N 156°)", "H4": "1 O at 1.00 Å, facing 1 N at 1.75 Å (O–H···N 174°)", "H5": "1 O at 1.00 Å, facing 1 N at 1.76 Å (O–H···N 171°)", "H7": "1 N at 1.02 Å, facing 1 O at 2.27 Å (N–H···O 163°)", "H8": "1 N at 1.02 Å, facing 1 O at 2.67 Å (N–H···O 152°)", "O": "2 H at 1.00 Å (108° apart)"}, "lowest_mixture_of_other_formulas": [{"formula": "NH3·H2O", "space_group": "Pbca", "share_of_atoms": 0.636, "formation_energy_eV_per_atom": -0.675}, {"formula": "NH3", "space_group": "P2_13", "share_of_atoms": 0.364, "formation_energy_eV_per_atom": -0.365, "structure_is_from": "the Materials Project"}], "energy_above_that_mixture_meV_per_atom": -1}, "structure": {"cell": {"a": 5.19, "b": 8.003, "c": 7.941, "beta": 90.05}, "sites": [["N", "4e", 0.2286, 0.0958, 0.3693], ["N", "4e", 0.2631, 0.6659, 0.4836], ["H", "4e", 0.0722, 0.0312, 0.3267], ["H", "4e", 0.089, 0.7041, 0.5275], ["H", "4e", 0.2347, 0.0827, 0.4972], ["H", "4e", 0.2508, 0.1992, 0.7957], ["H", "4e", 0.2623, 0.0017, 0.8406], ["H", "4e", 0.389, 0.0377, 0.3237], ["H", "4e", 0.3758, 0.6428, 0.5859], ["H", "4e", 0.343, 0.7662, 0.4249], ["O", "4e", 0.2798, 0.0851, 0.7477]], "relaxed_in": "r²SCAN+rVV10", "before_relaxation": {"source": "a calculated one from the Materials Cloud three-dimensional crystals database, as copied in the data set Massive Atomic Diversity", "space_group": "P2_1/c", "cell": {"a": 5.135, "b": 8.217, "c": 8, "beta": 95.05}, "sites": [["N", "4e", 0.2215, 0.103, 0.3778], ["N", "4e", 0.2645, 0.6533, 0.4246], ["H", "4e", 0.0359, 0.0605, 0.346], ["H", "4e", 0.0755, 0.6906, 0.4317], ["H", "4e", 0.2544, 0.1019, 0.5077], ["H", "4e", 0.2942, 0.22, 0.7987], ["H", "4e", 0.3125, 0.0177, 0.8176], ["H", "4e", 0.349, 0.0196, 0.3331], ["H", "4e", 0.3521, 0.6437, 0.5453], ["H", "4e", 0.3606, 0.7453, 0.3675], ["O", "4e", 0.3613, 0.1147, 0.7456]]}}, "notes_on_the_results": {"notes": ["DFT reaches this structure both by itself and after a learned potential has taken the relaxation's first steps. No distortion of lower symmetry was looked for, except any that an order of spins or orbitals brings, so the crystal may be unstable against one.", "The crystal's relaxation moved far from the starting structure.", "The strongest bonds, judged by their lengths, form separate NH₃ and H₂O groups, and the shortest contact between those is N–H at 1.75 Å. Between atoms other than H it is N–O at 2.74 Å.", "Another structure of this formula, one from the Materials Project in space group Pc, lies 13 meV per atom above the crystal.", "No moments survive from a start with parallel spins.", "The band gap is direct, at Γ."]}, "run_times": {"relaxation_and_ground_state": ["The learned potential PET-MAD, first guess at the structure, which DFT may not use (44 atoms): 22 s on 4 vCPUs (AMD EPYC).", "r²SCAN+rVV10 single point, 2 runs (44 atoms, 36 k-points, spin-polarised): 7 to 8 s each on 16 vCPUs (AMD EPYC).", "r²SCAN+rVV10 relaxation, 5 runs (44 atoms): from 7 s (24 k-points, 2 steps) to 16 s (36 k-points, 13 steps) on 16 vCPUs (AMD EPYC), summing to 55 s.", "r²SCAN+rVV10 single point with band energies, 2 runs (44 atoms, 24 k-points): 4 s (bands at 5 k-points) and 9 s (bands at 73 k-points) on 16 vCPUs (AMD EPYC).", "Together these used 24 vCPU-minutes."]}}